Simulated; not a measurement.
{"formula": "Sc2Mo3O12", "space_group": "Pbcn", "property": "point defect", "of": {"defect": "V on Sc's site"}, "method": {"name": "HSE06 supercell at one k-point, with the atoms held where r²SCAN left them after a search in PBEsol, and corrected for its size", "program": "VASP 6.6.1, with our DFT code for the band gap and the permittivities, and pydefect 0.10.1 for the correction", "known_error": "Twelve levels of V to Ni in five semiconductors, none an oxide or halide, lay 0.2 eV too near the valence band on average and up to 0.75."}, "notes": ["Charges from +2 to −4 were calculated, in a supercell of 68 atoms whose images lie 9.6 Å apart. There, at one mean-value k-point, away from Γ, VASP relaxed 36 defect structures with PBEsol, and then, with r²SCAN, the best at each charge that the defect held. A relaxation stops, often at its first step in the second functional, once it is predicted to gain under 4 meV more in the first or 8 meV in the second, and that gain is counted. One that runs out of steps may have up to 50 meV left. The size correction (after Kumagai and Oba) uses a static permittivity of 8.4 to 9.1 by axis.", "Where V has a partly filled d or f shell, its levels are less sure, since its structures and spins come from semilocal functionals, and a hybrid too can misplace such a shell.", "Only the nearest neighbours are listed, so longer bonds may be left out.", "In such a compound of Mo, HSE06's gap may be too wide as well as too narrow, and the levels' depths err with it.", "The remaining notes are on the crystal's structure and ground state.", "In a wide-gap oxide of Ti, V, Nb, Ta, Mo or W, the gap in r²SCAN is typically 0 to 15% below the measured edge of absorption, by our tests."], "caution": "Some of these results are doubtful; see the notes after them.", "structure": {"cell": {"a": 13.296, "b": 9.591, "c": 9.686}, "sites": [["Sc", "8d", 0.119, 0.2492, 0.0349], ["Mo", "4c", 0, 0.9753, 0.25], ["Mo", "8d", 0.1447, 0.3968, 0.3804], ["O", "8d", 0.0275, 0.3231, 0.4225], ["O", "8d", 0.0592, 0.13, 0.8749], ["O", "8d", 0.0909, 0.0824, 0.1706], ["O", "8d", 0.1402, 0.4216, 0.9074], ["O", "8d", 0.1709, 0.3638, 0.2049], ["O", "8d", 0.2386, 0.3226, 0.4859]], "relaxed_in": "r²SCAN", "starting_structure": "a calculated one from the Materials Project"}, "values": {"host_band_gap_eV": 5.14, "stable_charges": [2, 1, 0, -1], "transition_levels": [{"charges": "+2/+1", "above_valence_band_eV": 1.26, "below_conduction_band_eV": 3.89}, {"charges": "+1/0", "above_valence_band_eV": 2.52, "below_conduction_band_eV": 2.62}, {"charges": "0/-1", "above_valence_band_eV": 4.38, "below_conduction_band_eV": 0.76}]}, "ground_state": {"method": "r²SCAN", "program": "our DFT code", "energy_above_hull_meV_per_atom": 0, "magnetic_order": "none"}, "notes_on_the_results": {"notes": ["VASP then ran HSE06 on six of the defect's structures and on the perfect cell, with the atoms held. Those are the states that were stable in r²SCAN or might become so, with any other spin that lay lowest in PBEsol but that neither of the two could hold, and the hybrid hasn't tested any other charge. The valence-band top is the perfect cell's highest level, moved by r²SCAN's step from its k-point to the true top, and the gap of 5.1 eV is HSE06's by our DFT code.", "As the Fermi level rises through the gap, the defect's charge goes from +2 to +1, then 0, then −1. (+2/+1) lies 1.26 eV above the valence-band top and 3.89 eV below the conduction-band bottom. (+1/0) lies 2.52 eV above the valence-band top and 2.62 eV below the conduction-band bottom. (0/−1) lies 4.38 eV above the valence-band top and 0.76 eV below the conduction-band bottom.", "Counting from the valence-band top, the study from r²SCAN's energies, in the same gap, has (+2/+1) at 1.92 eV; (+1/0) at 2.79 eV; (0/−1) at 4.06 eV.", "At a charge of +2, it has 6 O at 1.81 to 1.95 Å, where Sc had 6 O at 2.07 to 2.11 Å. At a charge of +1, with one unpaired electron and 89% of the atoms' spin on one V, it has 6 O at 1.86 to 1.98 Å, where Sc had 6 O at 2.07 to 2.11 Å. At a charge of 0, with two unpaired electrons and 88% of the atoms' spin on one V, it has 6 O at 1.97 to 2.01 Å, where Sc had 6 O at 2.07 to 2.11 Å. At a charge of −1, with three unpaired electrons and 73% of the atoms' spin on one V, it has 6 O at 2.00 to 2.03 Å, where Sc had 6 O at 2.07 to 2.11 Å.", "In HSE06 some of the charge is in a band at a charge of −2, so that state is left out.", "At a charge of −1, HSE06 leaves a force of 0.9 eV/Å, net of any in the perfect cell, on an atom, so that state might gain up to some tenths of an eV by relaxing.", "These further numbers aren't settled. A state at a charge of −4 isn't counted, since a carrier is held only weakly or loosely, and a distortion that wasn't calculated might trap it. If it is counted, then by HSE06's own states, at +2, +1, 0, −1, −2 and −4, the uncounted state at a charge of −4 misses being stable by 1.00 eV. The energy of so spread an electron depends on the cell. At its one k-point, the perfect crystal's lowest empty level lies 0.16 eV above the conduction-band bottom, and the electron gains up to 0.11 eV by exchange with itself."]}, "run_times": {"this_property": ["Our DFT code, r²SCAN single point (68 atoms, 8 k-points): 30 s on 4 vCPUs (Intel Xeon 6975P-C).", "Our DFT code, HSE06 single point with band energies (68 atoms, 4 k-points, bands at 4 k-points): 8.2 min on 32 vCPUs (AMD EPYC).", "Our DFT code, r²SCAN single point with band energies (68 atoms, 3×3×3 k-mesh, bands at 4 k-points): 43 s on 4 vCPUs (AMD EPYC 9R45).", "Our DFT code, r²SCAN DFPT Γ-point phonons, permittivity and Born charges with their ground state (68 atoms, 8 k-points, further k-points of its own for the field's response): 12 s on one H100 GPU.", "pydefect, finite-size charge corrections, 41 runs: 2 to 3 s each on 4 vCPUs (AMD EPYC), summing to 90 s.", "Its runs, timed or not, include those on the perfect crystal, and the semilocal search for the defect's structures."]}}